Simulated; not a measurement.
{"formula": "YAgCr2O8", "space_group": "I-4", "property": "Seebeck coefficient against doping and temperature", "of": {"carriers": "electrons"}, "method": {"name": "Boltzmann equation at a constant relaxation time, on HSE06's bands with spin–orbit coupling, as our own script fitted them to its levels and r²SCAN's", "program": "The DFT code and BoltzTraP2 26.3.1", "known_error": "In our only tests with gaps over 1 eV in r²SCAN, on three oxides and TiCoSb, whose gaps reach 2.2 eV, it fell short of all 14 measured coefficients, typically by a third."}, "notes": ["BoltzTraP2 interpolated the bands from 148 k-points that symmetry leaves distinct, and misses further points near the edges by about 2 meV.", "Each mass is that of one parabolic band with as many electrons and the same conductivity or Seebeck coefficient.", "The values without an axis are for grains of all orientations side by side.", "While one sign of carrier conducts, the coefficient depends on how the relaxation time changes with energy, and not on its length. The second set of values has scattering in proportion to the density of states, which in doped crystals missed measurements by more, nearly always falling short, and sometimes had the wrong sign.", "The highest power factor is sought among the dopings of 10¹⁷ to 10²¹ per cm³ that give the coefficient the carriers' own sign, and leave the Fermi level within 0.5 eV of the gap.", "Doping only moves the Fermi level in the static crystal's bands, which is crude at 10²¹ per cm³. Phonon drag and polarons are left out, and whether the crystal can be so doped or so heated isn't calculated.", "The remaining notes are on the crystal's structure and ground state.", "The gap in r²SCAN is typically 20 to 30% too narrow, by our tests."], "values": {"net_doping_per_cm3": [1e+18, 1e+19, 1e+20, 1e+21], "seebeck_coefficient_microvolt_per_K": {"300 K": [-594, -396, -202, -52], "600 K": [-670, -471, -275, -98], "900 K": [-715, -517, -319, -134]}, "seebeck_coefficient_with_scattering_by_density_of_states_microvolt_per_K": {"300 K": [-563, -366, -174, -27], "600 K": [-633, -435, -238, -59], "900 K": [-672, -474, -276, -87]}, "seebeck_coefficient_by_axis_microvolt_per_K": {"a": {"300 K": [-592, -394, -200, -52], "600 K": [-668, -469, -273, -98], "900 K": [-714, -516, -318, -134]}, "c": {"300 K": [-616, -418, -222, -56], "600 K": [-684, -485, -287, -95], "900 K": [-723, -525, -327, -136]}}, "conductivity_over_relaxation_time_1e18_per_ohm_m_s": {"300 K": [0.017, 0.17, 1.7, 15], "600 K": [0.016, 0.16, 1.6, 14], "900 K": [0.014, 0.14, 1.4, 12]}, "conductivity_over_relaxation_time_by_axis_1e18_per_ohm_m_s": {"a": {"300 K": [0.023, 0.23, 2.3, 19], "600 K": [0.021, 0.21, 2.1, 18], "900 K": [0.018, 0.18, 1.8, 16]}, "c": {"300 K": [0.0053, 0.053, 0.56, 6.3], "600 K": [0.0057, 0.057, 0.58, 5.5], "900 K": [0.0053, 0.053, 0.53, 4.8]}}, "fermi_level_above_the_conduction_band_bottom_eV": {"300 K": [-0.12, -0.06, 0.01, 0.16], "600 K": [-0.29, -0.17, -0.04, 0.14], "900 K": [-0.48, -0.3, -0.11, 0.11]}, "conductivity_mass_in_electron_masses": {"300 K": [1.6, 1.6, 1.7, 1.9], "600 K": [1.8, 1.8, 1.8, 2.1], "900 K": [2.0, 2.0, 2.0, 2.3]}, "seebeck_mass_in_electron_masses": {"300 K": [2.2, 2.2, 2.1, 1.8], "600 K": [2.0, 2.0, 1.9, 1.8], "900 K": [1.9, 1.9, 1.8, 1.7]}, "highest_power_factor_over_relaxation_time_1e10_W_per_m_K2_s": {"300 K": 7.4, "600 K": 16, "900 K": 23}, "doping_at_that_power_factor_per_cm3": {"300 K": 2e+20, "600 K": 4e+20, "900 K": 6e+20}, "seebeck_coefficient_at_that_power_factor_microvolt_per_K": {"300 K": -154, "600 K": -163, "900 K": -171}, "gap_of_these_bands_eV": 2.37}, "structure": {"cell": {"a": 5.024, "c": 11.407}, "sites": [["Ag", "2a", 0, 0, 0], ["Y", "2c", 0, 0.5, 0.25], ["Cr", "2b", 0, 0, 0.5], ["Cr", "2d", 0, 0.5, 0.75], ["O", "8g", 0.12, 0.2427, 0.4178], ["O", "8g", 0.1363, 0.7453, 0.8254]], "relaxed_in": "r²SCAN", "starting_structure": "a calculated one, made by putting other elements into a structure from the Materials Project or the Crystallography Open Database and relaxing it with the learned potential PET-OMat"}, "ground_state": {"method": "r²SCAN", "program": "dft", "energy_above_hull_meV_per_atom": 7, "magnetic_order": "none"}, "notes_on_the_results": {"notes": ["The bands are r²SCAN's, corrected by a fit to HSE06's own levels at 38 k-points. Near the edges the fit misses a point that is left out of it by about 2 meV, on average.", "The bands have a gap of 2.37 eV, against a gap of 1.36 eV in r²SCAN with spin–orbit coupling.", "Within 0.3 eV of their bottom, the conduction bands have minima at Γ (one valley)."]}, "run_times": {"this_property": ["r²SCAN+SOC single point with band energies, 4 runs (12 atoms, 75 k-points): from 9 s (bands at 8 k-points) to 30 s (bands at 136 k-points) on 16 vCPUs, summing to 66 s.", "Gaussian-process model of a hybrid's correction to the bands, 3 runs: 1 to 2 s each on 4 vCPUs (AMD EPYC), summing to 5 s.", "HSE06+SOC single point with band energies, 2 runs (12 atoms, 32 k-points, light settings): 66 s (bands at 18 k-points) and 72 s (bands at 12 k-points) on 16 vCPUs (AMD EPYC).", "BoltzTraP2, band interpolation and Boltzmann transport (12 atoms, 20 bands, 148 irreducible k-points): 9 s on 4 vCPUs (AMD EPYC).", "BoltzTraP2, band interpolation and search for valleys (12 atoms, 20 bands, 148 irreducible k-points): 3 s on 4 vCPUs (AMD EPYC).", "Together these used 56 vCPU-minutes."]}}